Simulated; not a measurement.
{"formula": "RbGaBr4", "space_group": "Pnma", "property": "Bader charges", "method": {"name": "r²SCAN+rVV10, with Bader's analysis of the density", "program": "our DFT code", "known_error": "In our tests on over 100 crystals, our DFT code's and VASP's mean charges of an element differed by 0.01 e in the median, and by about 0.3 e at most, in perchlorates, where our DFT code's match a calculation with all the electrons."}, "notes": ["A Bader charge is not an oxidation state: in a salt it's usually smaller, and in an alloy it also counts how the atoms share the space.", "Our own script averages the atoms' charges, and gives any maximum of the density on a bond between two like atoms of a non-metal or metalloid to those atoms.", "The remaining notes are on the crystal's structure and ground state.", "The gap of a halide in r²SCAN+rVV10 is typically 25 to 35% too narrow, by our tests."], "caution": "The crystal's structure or ground state is in some doubt; see the notes after the results.", "structure": {"cell": {"a": 11.349, "b": 7.413, "c": 9.95}, "sites": [["Rb", "4c", 0.1889, 0.25, 0.2968], ["Ga", "4c", 0.0676, 0.25, 0.8122], ["Br", "4c", 0.2415, 0.25, 0.9367], ["Br", "4c", 0.3988, 0.25, 0.5553], ["Br", "8d", 0.0696, 0.5015, 0.6705]], "relaxed_in": "r²SCAN+rVV10", "starting_structure": "a calculated one from the Alexandria database"}, "values": {"mean_charges_e": {"Rb": 0.88, "Ga": 1.42, "Br": -0.57}, "mean_basin_volumes_Å3": {"Rb": 31.0, "Ga": 12.3, "Br": 41.4}}, "ground_state": {"method": "r²SCAN+rVV10", "program": "our DFT code", "energy_above_hull_meV_per_atom": 11, "magnetic_order": "none"}, "notes_on_the_results": {"notes": ["The remaining notes are on the crystal's structure and ground state.", "The crystal's relaxation moved far from the starting structure.", "The crystal lies 11 meV per atom above another structure of this formula, one built by analogy with a form of TlGaBr₄, in space group P2_1/c."]}, "run_times": {"this_property": ["Our DFT code, r²SCAN+rVV10 single point with Bader charges (24 atoms, 54 k-points): 18 s on 16 vCPUs (Intel Xeon)."]}}